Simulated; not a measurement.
{"formula": "NbSeCl3", "space_group": "P2/c", "property": "point defect", "of": {"defect": "Se vacancy"}, "method": {"name": "HSE06 supercell at one k-point, with the atoms held where r²SCAN+rVV10 left them after a search in PBEsol, and corrected for its size", "program": "VASP 6.6.1, with our DFT code for the band gap and the permittivities, and pydefect 0.10.1 for the correction", "known_error": "Seven anion vacancies' levels were 0.5 eV from measured ones on average."}, "notes": ["Charges from +4 to −2 were calculated, in a supercell of 80 atoms whose images lie 13.4 Å apart. There, at one mean-value k-point, away from Γ, VASP relaxed twelve defect structures with PBEsol, and then, with r²SCAN+rVV10, the best at each charge that the defect held. A relaxation stops, often at its first step in the second functional, once it is predicted to gain under 4 meV more in the first or 8 meV in the second, and that gain is counted. One that runs out of steps may have up to 50 meV left. The size correction (after Kumagai and Oba) uses a static permittivity of 4.6 to 8.7 by axis.", "Only the nearest neighbours are listed, so longer bonds may be left out."], "caution": "Some of these results are doubtful; see the notes after them.", "values": {"host_band_gap_eV": 1.81, "stable_charges": [0], "transition_levels": []}, "structure": {"cell": {"a": 6.255, "b": 6.715, "c": 11.932, "beta": 98.67}, "sites": [["Nb", "4g", 0.0732, 0.145, 0.1459], ["Se", "4g", 0.1719, 0.429, 0.3016], ["Cl", "4g", 0.1563, 0.1793, 0.5446], ["Cl", "4g", 0.2508, 0.0507, 0.8046], ["Cl", "4g", 0.3612, 0.2905, 0.0673]], "relaxed_in": "r²SCAN+rVV10", "starting_structure": "a measured one from the Crystallography Open Database"}, "ground_state": {"method": "r²SCAN+rVV10", "program": "our DFT code", "energy_above_hull_meV_per_atom": 0, "magnetic_order": "none"}, "notes_on_the_results": {"notes": ["VASP then ran HSE06 on two of the defect's structures and on the perfect cell, with the atoms held. Those are the states that were stable in r²SCAN or might become so, and the hybrid hasn't tested any other charge. The valence-band top is the perfect cell's highest level, moved by r²SCAN's step from its k-point to the true top, and the gap of 1.8 eV is HSE06's by our DFT code.", "The defect is neutral at every Fermi level, with no level found in the gap. No positive state was found to be stable in the gap. No negative state was found to be stable in the gap (though the crossing (0/−1) lies only 0.10 eV inside the conduction band).", "Counting from the valence-band top, the study from r²SCAN+rVV10's energies, in the same gap, has no level in the gap.", "At a charge of 0, one Se atom nearby moves 1.1 Å, to lie between two empty sites, and then has 2 Nb at 2.46 Å.", "At a charge of −1, HSE06 leaves a force of 0.8 eV/Å, net of any in the perfect cell, on an atom of a localised state that misses being stable by 0.10 eV, so that state might gain up to some tenths of an eV by relaxing.", "The remaining notes are on the crystal's structure and ground state.", "At its size, the gap in r²SCAN+rVV10 is typically 20 to 40% too narrow, by our tests, and can be under half the real one."]}, "run_times": {"this_property": ["Our DFT code, r²SCAN single point (20 atoms, 24 k-points): 12 s on 4 vCPUs (AMD EPYC).", "Our DFT code, r²SCAN single point (20 atoms, 90 k-points): 11 s on 16 vCPUs (AMD EPYC).", "Our DFT code, r²SCAN single point with band energies, 2 runs (20 atoms, 24 k-points): 15 s (bands at 33 k-points) and 19 s (bands at 76 k-points) on 16 vCPUs (AMD EPYC).", "Our DFT code, r²SCAN single point with band energies (20 atoms, 24 k-points, bands at 8 k-points): 16 s on 4 vCPUs (AMD EPYC).", "Our DFT code, HSE06 single point with band energies (20 atoms, 36 k-points, bands at 2 k-points): 4.6 min on 32 vCPUs (AMD EPYC).", "Our DFT code, r²SCAN single point with band energies (20 atoms, 50 k-points, bands at 4 k-points): 8 s on 16 vCPUs (AMD EPYC).", "Our DFT code, r²SCAN DFPT Γ-point phonons, permittivity and Born charges with their ground state (20 atoms, 48 k-points, further k-points of its own for the field's response): 2.5 min on 16 vCPUs (AMD EPYC).", "pydefect, finite-size charge corrections, 12 runs: 2 to 4 s each on 4 vCPUs (AMD EPYC), summing to 31 s.", "Its runs, timed or not, include those on the perfect crystal, and the semilocal search for the defect's structures."]}}